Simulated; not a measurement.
{"formula": "NiRh3B2", "space_group": "C2/m", "property": "optical response and colour of a metal", "method": {"name": "r²SCAN", "program": "dft", "known_error": "In our tests on 21 metals, its reflectance near 633 nm missed the measured one by 4 percentage points in the median, but by 19 to 28 in copper, TiN and AuAl₂, and in an earlier test by 38 in VN."}, "notes": ["The spectrum is that of independent particles, without local fields or spin–orbit coupling. The free electrons' damping isn't calculated, but taken as 0.1 eV. The transitions between bands are smeared by 0.1 eV, and their lifetimes, which would smooth peaks and dips, are left out.", "A reflectance is a flat surface's at normal incidence, and the colour is that of its mirror reflection in daylight. They and ε are means over polarisations. The film is free-standing and has that mean ε, and the sunlight is AM1.5G. The sphere is far smaller than the wavelength, and a value for a range is a mean over photon energy.", "The lowest plasmon is taken as the first energy at which ε₁ rises through zero with an ε₂ under 2, or under 5 if that zero is sharp. The strongest peak of energy loss can lie far higher. Over 8 eV ε₁ often grazes zero, so the plasmon can be many eV wide, and another zero could have counted. Its energy hasn't been tested against measurement."], "structure": {"cell": {"a": 11.962, "b": 3.265, "c": 7.518, "beta": 112.85}, "sites": [["Ni", "4i", 0.0606, 0, 0.1657], ["Rh", "4i", 0.1681, 0, 0.5316], ["Rh", "4i", 0.3084, 0, 0.9184], ["Rh", "4i", 0.452, 0, 0.3017], ["B", "4i", 0.1223, 0, 0.8856], ["B", "4i", 0.361, 0, 0.6633]], "relaxed_in": "r²SCAN", "starting_structure": "a calculated one from the Alexandria database"}, "values": {"unscreened_plasma_energy_of_free_electrons_eV": 4.48, "least_unscreened_plasma_energy_over_polarisations_eV": 4.05, "polarisation_of_plasmon_and_onset": "in the direction in which the crystal conducts best", "lowest_plasmon_eV": 22.85, "interband_onset_eV": null, "reflectance_percent": {"450 nm": 48, "550 nm": 55, "633 nm": 61, "650 nm": 62}, "permittivity_at_633_nm": {"ε1": -6.7, "ε2": 17}, "interband_ε2": {"0.5 eV": 79, "0.75 eV": 53, "1 eV": 42, "1.25 eV": 34, "1.5 eV": 27, "2 eV": 17, "3 eV": 11, "5 eV": 9.1}, "plasmonic_quality_−ε1/ε2_at_633_nm": 0.39, "colour_CIELAB": {"L*": 79, "a*": 1, "b*": 8, "C*": 8}, "sunlight_absorbed_by_an_opaque_piece_percent": 36, "daylight_through_a_10_nm_film_percent": 28, "width_of_hyperbolic_range_eV": 0.0, "absorption_of_a_small_sphere_in_water_um2_per_um3": {"400 to 700 nm": 19, "700 to 1350 nm": 4.2}, "mean_interband_ε2_from_800_to_2500_nm": 44}, "ground_state": {"method": "r²SCAN", "program": "dft", "energy_above_hull_meV_per_atom": 13, "magnetic_order": "none"}, "notes_on_the_results": {"notes": ["The free electrons' plasma energy is 4.48 eV (5.0 at 18° from c, 4.3 along b and 4.0 at 41° from a). The plasmon is given for light polarised in the direction in which the crystal conducts best. That polarisation's ε₁ first rises through zero at 3.25 eV, but with an ε₂ of 9.5 that is too damped to count as a plasmon. The lowest zero that is sharp, or has little loss, is the plasmon at 22.85 eV.", "For light polarised in the direction in which the crystal conducts best, the ε₂ of the transitions between bands is already over 1 at 0.3 eV, the lowest energy that is looked at, so no onset is given. A clear window, in which it stays under 1 just above the plasmon, is looked for only where the plasmon lies under 5 eV.", "At 633 nm, depending on the polarisation, the reflectance runs from 58 to 63%, a contrast of 5 points.", "The absorption of a small sphere of it in water has no strong, clear peak between 0.5 and 5 eV, but rises to 55 μm² per μm³ by 5 eV. The sphere's plasmon needs ε₁ near −3.5 and a small ε₂.", "From 3.82 eV to 4.66 eV, ε₁ is negative for one polarisation and positive for another, and that is the widest of several such stretches. But to count as hyperbolic it has to be larger in size than ε₂ in both, and no such range is 0.05 eV wide. Within that stretch it comes nearest at 4.04 eV, where ε is −1.5 + 13i nearly perpendicular to the bc plane and 1.0 + 12i along b."]}, "run_times": {"this_property": ["r²SCAN single point with independent-particle optics (12 atoms, 432 k-points, 216-point k-mesh for the optics, 162 bands, k·p interpolation between the k-points): 52 s on 16 vCPUs (AMD EPYC)."]}}